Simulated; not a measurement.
{"formula": "LaCo4Ga8", "space_group": "I4/mmm", "property": "orbital make-up of the electronic states", "method": {"name": "r²SCAN, with Löwdin's projections of the states", "program": "our DFT code", "known_error": "In our tests on 61 crystals, our DFT code and VASP agreed within 0.05 eV on a centre and 1 point on a share nine times in ten, but another choice of orbitals often changes a share by 10 to 60% of itself, and typically moves a centre by 0.1 eV, or by 0.3 for an early metal's d and 0.7 for a metal's p."}, "notes": ["Our DFT code projects the states on free atoms' orbitals, made orthogonal by Löwdin's method, and our own script averages over energy, so counts and shares are approximate.", "A shell's centre is the mean energy of the middle 80% of its filled states, over all its element's atoms, and its marks are the means around their 10% and 90% points. Its count includes its share of the bonds, so a formally empty shell has one too.", "Energies are from the Fermi level, and states are counted down to −12 eV, or −17 for La 5d, Ga 4s and Ga 4p. A shell may have gaps between its marks, so its centre is a mean and needn't be a level. Weight in a distant band can pull a mark far out, and the centre too.", "Densities of states are of both spins, and are converged to about 5%, except beside narrow peaks and in dips. Those at the Fermi level are averaged over about 0.1 eV, so beside a steep edge they take in its tail.", "The rest of the states lies in shells that aren't named, such as most elements' outer s, or in no orbital, as between the atoms. Most metals' empty p shells aren't projected on, so their neighbours' counts and shares take in part of that weight.", "The d shell of La is wide enough to take in part of the neighbours' states, so its weight in the filled states and at the Fermi level can be too high.", "The f shell of La is empty in the free atom, so its count is mixed in from other states, and its weight in the filled states and at the Fermi level depends much on the projection.", "The remaining notes are on the crystal's structure and ground state.", "r²SCAN puts the magnetic metals Cr, Fe and Co too low in energy beside many of their compounds, so one that has been made can seem unstable, most of all where that element is among its competing phases.", "r²SCAN can give a metal moments that are too large, or that the real one lacks, and can choose the wrong order."], "caution": "The crystal's structure or ground state is in some doubt; see the notes after the results.", "values": {"filled_shells": {"La 5d": {"electrons_per_atom": 2.5, "centre_eV": -3.16, "lower_mark_eV": -7.6, "upper_mark_eV": -0.6}, "La 4f": {"electrons_per_atom": 0.2, "centre_eV": -1.93, "lower_mark_eV": -5.1, "upper_mark_eV": -0.3}, "Co 3d": {"electrons_per_atom": 7.8, "centre_eV": -2.47, "lower_mark_eV": -4.2, "upper_mark_eV": -0.9}, "Ga 4s": {"electrons_per_atom": 1.0, "centre_eV": -6.98, "lower_mark_eV": -10.7, "upper_mark_eV": -2.6}, "Ga 4p": {"electrons_per_atom": 2.2, "centre_eV": -4.25, "lower_mark_eV": -9.2, "upper_mark_eV": -1.1}}, "states_at_the_fermi_level_per_eV_per_atom": 0.52, "mean_states_per_eV_per_atom_in_ranges_from_the_fermi_level": {"−1.5 to 0 eV": 0.57, "−0.3 to 0 eV": 0.46, "0 to 0.3 eV": 0.49, "0 to 1.5 eV": 0.5}, "shares_at_the_fermi_level_percent": {"Co 3d": 57, "Ga 4p": 22, "La 5d": 9, "Ga 4s": 6, "La 4f": 1, "the rest": 4}, "states_at_the_fermi_level_per_eV_per_atom_of_its_element": {"La 5d": 0.58, "La 4f": 0.097, "Co 3d": 0.96, "Ga 4s": 0.05, "Ga 4p": 0.19}}, "structure": {"cell": {"a": 8.767, "c": 5.057}, "sites": [["La", "2a", 0, 0, 0], ["Co", "8f", 0.25, 0.25, 0.25], ["Ga", "8i", 0.3465, 0, 0], ["Ga", "8j", 0.2694, 0.5, 0]], "relaxed_in": "r²SCAN", "starting_structure": "a calculated one from the Alexandria database"}, "ground_state": {"method": "r²SCAN", "program": "our DFT code", "energy_above_hull_meV_per_atom": 76, "magnetic_order": "ferromagnetic", "kind_of_order_is_decided_in_this_method": false}, "notes_on_the_results": {"notes": ["Within 1.5 eV of the Fermi level the density of states, per eV and atom and averaged over about 0.1 eV, is highest (0.87) at −1.30 eV. Within 1.5 eV of the Fermi level it is lowest (0.35) at −0.45 eV.", "The remaining notes are on the crystal's structure and ground state.", "The magnetic order is undecided, since the lowest states are too close to rank with confidence."]}, "run_times": {"this_property": ["Our DFT code, r²SCAN single point with density of states (13 atoms, 8×8×8 k-mesh, 15×15×15 k-mesh for the density of states, spin-polarised): 63 s on 16 vCPUs (AMD EPYC)."]}}